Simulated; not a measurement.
{"material": "amorphous La₀.₉Zr₀.₁O₁.₅₅ on GaN", "family": "amorphous insulators on GaN and silicon carbide", "design": {"channel": "GaN", "host": "La", "guest": "Zr", "share": 0.1, "nitrogen": 0}, "what": "one periodic stack of amorphous La₀.₉Zr₀.₁O₁.₅₅ and GaN(0001), with two interfaces", "formula": "Ga120La34Zr4H18N120O68", "method": "Quenched from the melt with the learned potential PET-MAD, and partly relaxed in r²SCAN with the channel's inner planes held. The barriers use this stack's line-up, HSE06 edges for the channel, and dielectric-dependent PBE0 edges for the vibrating glass. The channel is two mirrored halves, whose backs are capped with hydrogen and face each other across a gap.", "check_against_measurements": {"summary": "Barriers for holes were compared with 18 photoemission values from three groups, mostly of simple oxides on GaN. A change of insulator within one group's values was 0.63 eV off, against 1.03 eV for predicting no change, but among the metal oxides alone it was hardly better than predicting no change. Barriers for electrons failed the same check (1.6 eV off, no better than no change), and oxynitrides, the interface's own dipole and the other properties are unchecked.", "properties": {"barrier for holes": {"bar": "missed, with an error in a change of 0.63 eV, where 0.5 was allowed and predicting no change gives 1.03", "least_change_taken_as_resolved": "0.65 eV"}}, "failed": {"barrier for electrons": "an error in a change of 1.63 eV, against a bar of 0.50 and 1.60 for predicting no change"}}, "known_limit": "Against 12 measured cases on GaN and SiC, ten of this method's conduction edges were within about 0.8 eV, as often high as low. MgO's was about 3 eV too low, and that of an oxide of Al and Ti 1.5 eV too high. So a change in the barrier for electrons between insulators was no better than predicting none.", "caveats": ["By our own rule, a cell is partly crystallised if its cations' strongest Bragg peak is over half a perfect crystal's. Glassy ones have 0.15 to 0.4 of it, and some lie between.", "The hybrid's gaps of these glasses can miss those of real films by about 2 eV either way. Silica's is 9.9 eV against a measured 8.9 (Afanas'ev and Stesmans, 2000), and MgO's barriers on GaN are 2.3 eV for holes and 0.1 for electrons, against a measured 1.2 and 2.8 (Supardan and colleagues, 2019)."], "against_photoemission": "This very pair wasn't compared. In the check's La₂O₃ on GaN, the barrier for holes is 0.97 eV below one group's measured value. This design may miss by another amount.", "quench_ps": 13.8, "partly_crystallised": false, "strongest_bragg_peak_of_the_cations": 0.353, "barriers_ev": {"electrons": 1.794, "holes": 0.165}, "r2scan_gap_at_one_k_point_ev": 2.101, "largest_force_left_ev_angstrom": 0.164, "structure_from_learned_potential": {"lattice_angstrom": [[9.567, 5.524, 0.0], [-9.567, 5.524, 0.0], [0.0, 0.0, 48.044]], "sites_fractional": [["Ga", 0.0009, 0.4985, 0.5861], ["Ga", 0.1761, 0.8348, 0.5857], ["Ga", 0.0046, 0.0012, 0.5878], ["Ga", 0.1722, 0.3403, 0.5862], ["Ga", 0.3392, 0.6719, 0.5763], ["Ga", 0.336, 0.1755, 0.586], ["Ga", 0.504, 0.5036, 0.5746], ["Ga", 0.663, 0.8303, 0.5858], ["Ga", 0.5041, 0.0059, 0.5746], ["Ga", 0.6727, 0.3352, 0.5847], ["Ga", 0.837, 0.667, 0.5847], ["Ga", 0.8316, 0.1583, 0.5881], ["N", 0.1687, 0.6658, 0.5706], ["N", 0.3361, 0.0072, 0.5709], ["N", 0.1686, 0.1709, 0.572], ["N", 0.3368, 0.5042, 0.5689], ["N", 0.5031, 0.8386, 0.5682], ["N", 0.5041, 0.3355, 0.5703], ["N", 0.6715, 0.6704, 0.5698], ["N", 0.8337, 0.9942, 0.5727], ["N", 0.6734, 0.17, 0.5701], ["N", 0.8377, 0.5013, 0.5708], ["N", 0.0077, 0.8353, 0.5725], ["N", 0.9994, 0.3293, 0.5728], ["Ga", 0.1639, 0.6661, 0.5294], ["Ga", 0.3306, 0.0006, 0.5293], ["Ga", 0.1658, 0.1666, 0.5311], ["Ga", 0.3311, 0.4981, 0.5277], ["Ga", 0.5021, 0.8336, 0.5274], ["Ga", 0.5004, 0.3306, 0.5291], ["Ga", 0.6703, 0.6698, 0.5289], ["Ga", 0.8346, 0.0002, 0.5314], ["Ga", 0.6713, 0.1702, 0.5291], ["Ga", 0.8345, 0.5008, 0.5304], ["Ga", 0.0008, 0.8345, 0.5311], ["Ga", 0.9994, 0.3324, 0.5314], ["N", 0.0, 0.5, 0.5166], ["N", 0.1667, 0.8333, 0.5166], ["N", 0.0, 0.0, 0.5166], ["N", 0.1667, 0.3333, 0.5166], ["N", 0.3333, 0.6667, 0.5166], ["N", 0.3333, 0.1667, 0.5166], ["N", 0.5, 0.5, 0.5166], ["N", 0.6667, 0.8333, 0.5166], ["N", 0.5, 0.0, 0.5166], ["N", 0.6667, 0.3333, 0.5166], ["N", 0.8333, 0.6667, 0.5166], ["N", 0.8333, 0.1667, 0.5166], ["Ga", 0.0, 0.5, 0.4759], ["Ga", 0.1667, 0.8333, 0.4759], ["Ga", 0.0, 0.0, 0.4759], ["Ga", 0.1667, 0.3333, 0.4759], ["Ga", 0.3333, 0.6667, 0.4759], ["Ga", 0.3333, 0.1667, 0.4759], ["Ga", 0.5, 0.5, 0.4759], ["Ga", 0.6667, 0.8333, 0.4759], ["Ga", 0.5, 0.0, 0.4759], ["Ga", 0.6667, 0.3333, 0.4759], ["Ga", 0.8333, 0.6667, 0.4759], ["Ga", 0.8333, 0.1667, 0.4759], ["N", 0.1667, 0.6667, 0.4626], ["N", 0.3333, 1.0, 0.4626], ["N", 0.1667, 0.1667, 0.4626], ["N", 0.3333, 0.5, 0.4626], ["N", 0.5, 0.8333, 0.4626], ["N", 0.5, 0.3333, 0.4626], ["N", 0.6667, 0.6667, 0.4626], ["N", 0.8333, 1.0, 0.4626], ["N", 0.6667, 0.1667, 0.4626], ["N", 0.8333, 0.5, 0.4626], ["N", 0.0, 0.8333, 0.4626], ["N", 1.0, 0.3333, 0.4626], ["Ga", 0.1667, 0.6667, 0.4218], ["Ga", 0.3333, 1.0, 0.4218], ["Ga", 0.1667, 0.1667, 0.4218], ["Ga", 0.3333, 0.5, 0.4218], ["Ga", 0.5, 0.8333, 0.4218], ["Ga", 0.5, 0.3333, 0.4218], ["Ga", 0.6667, 0.6667, 0.4218], ["Ga", 0.8333, 1.0, 0.4218], ["Ga", 0.6667, 0.1667, 0.4218], ["Ga", 0.8333, 0.5, 0.4218], ["Ga", 0.0, 0.8333, 0.4218], ["Ga", 1.0, 0.3333, 0.4218], ["N", 0.0, 0.5, 0.4085], ["N", 0.1667, 0.8333, 0.4085], ["N", 0.0, 0.0, 0.4085], ["N", 0.1667, 0.3333, 0.4085], ["N", 0.3333, 0.6667, 0.4085], ["N", 0.3333, 0.1667, 0.4085], ["N", 0.5, 0.5, 0.4085], ["N", 0.6667, 0.8333, 0.4085], ["N", 0.5, 0.0, 0.4085], ["N", 0.6667, 0.3333, 0.4085], ["N", 0.8333, 0.6667, 0.4085], ["N", 0.8333, 0.1667, 0.4085], ["Ga", 0.0, 0.5, 0.3678], ["Ga", 0.1667, 0.8333, 0.3678], ["Ga", 0.0, 0.0, 0.3678], ["Ga", 0.1667, 0.3333, 0.3678], ["Ga", 0.3333, 0.6667, 0.3678], ["Ga", 0.3333, 0.1667, 0.3678], ["Ga", 0.5, 0.5, 0.3678], ["Ga", 0.6667, 0.8333, 0.3678], ["Ga", 0.5, 0.0, 0.3678], ["Ga", 0.6667, 0.3333, 0.3678], ["Ga", 0.8333, 0.6667, 0.3678], ["Ga", 0.8333, 0.1667, 0.3678], ["N", 0.1667, 0.6667, 0.3544], ["N", 0.3333, 1.0, 0.3544], ["N", 0.1667, 0.1667, 0.3544], ["N", 0.3333, 0.5, 0.3544], ["N", 0.5, 0.8333, 0.3544], ["N", 0.5, 0.3333, 0.3544], ["N", 0.6667, 0.6667, 0.3544], ["N", 0.8333, 1.0, 0.3544], ["N", 0.6667, 0.1667, 0.3544], ["N", 0.8333, 0.5, 0.3544], ["N", 0.0, 0.8333, 0.3544], ["N", 1.0, 0.3333, 0.3544], ["H", 0.3333, 1.0, 0.3332], ["H", 0.1667, 0.1667, 0.3332], ["H", 0.3333, 0.5, 0.3332], ["H", 0.5, 0.8333, 0.3332], ["H", 0.6667, 0.6667, 0.3332], ["H", 0.6667, 0.1667, 0.3332], ["H", 0.8333, 0.5, 0.3332], ["H", 0.0, 0.8333, 0.3332], ["H", 1.0, 0.3333, 0.3332], ["Ga", 0.0005, 0.4948, 0.0096], ["Ga", 0.1674, 0.8278, 0.0011], ["Ga", 0.0014, 0.9973, 0.9972], ["Ga", 0.1719, 0.3506, 0.0004], ["Ga", 0.3148, 0.6436, 0.0009], ["Ga", 0.3319, 0.1615, 0.9978], ["Ga", 0.5031, 0.4997, 0.9992], ["Ga", 0.6636, 0.8284, 0.0072], ["Ga", 0.4961, 0.9924, 0.9976], ["Ga", 0.6672, 0.3244, 0.997], ["Ga", 0.8398, 0.6609, 0.9998], ["Ga", 0.8372, 0.1648, 0.9994], ["N", 0.1652, 0.6626, 0.0167], ["N", 0.334, 0.9972, 0.013], ["N", 0.1656, 0.1717, 0.0102], ["N", 0.3424, 0.4977, 0.0159], ["N", 0.4895, 0.82, 0.0115], ["N", 0.5023, 0.3303, 0.0114], ["N", 0.6727, 0.6646, 0.0129], ["N", 0.8334, 0.9957, 0.0129], ["N", 0.6657, 0.1578, 0.0121], ["N", 0.8298, 0.4909, 0.014], ["N", 0.0021, 0.8327, 0.013], ["N", 0.9992, 0.3273, 0.0154], ["Ga", 0.1683, 0.6684, 0.0564], ["Ga", 0.334, 0.0005, 0.0536], ["Ga", 0.1673, 0.1675, 0.0527], ["Ga", 0.3347, 0.4995, 0.0553], ["Ga", 0.4968, 0.8324, 0.0542], ["Ga", 0.5, 0.3324, 0.0528], ["Ga", 0.6669, 0.6643, 0.0546], ["Ga", 0.8357, 0.0014, 0.0544], ["Ga", 0.6663, 0.1659, 0.0531], ["Ga", 0.8303, 0.4983, 0.055], ["Ga", 0.0005, 0.8338, 0.0537], ["Ga", 0.0001, 0.3304, 0.0559], ["N", 0.0, 0.5, 0.0674], ["N", 0.1667, 0.8333, 0.0674], ["N", 0.0, 0.0, 0.0674], ["N", 0.1667, 0.3333, 0.0674], ["N", 0.3333, 0.6667, 0.0674], ["N", 0.3333, 0.1667, 0.0674], ["N", 0.5, 0.5, 0.0674], ["N", 0.6667, 0.8333, 0.0674], ["N", 0.5, 0.0, 0.0674], ["N", 0.6667, 0.3333, 0.0674], ["N", 0.8333, 0.6667, 0.0674], ["N", 0.8333, 0.1667, 0.0674], ["Ga", 0.0, 0.5, 0.1081], ["Ga", 0.1667, 0.8333, 0.1081], ["Ga", 0.0, 0.0, 0.1081], ["Ga", 0.1667, 0.3333, 0.1081], ["Ga", 0.3333, 0.6667, 0.1081], ["Ga", 0.3333, 0.1667, 0.1081], ["Ga", 0.5, 0.5, 0.1081], ["Ga", 0.6667, 0.8333, 0.1081], ["Ga", 0.5, 0.0, 0.1081], ["Ga", 0.6667, 0.3333, 0.1081], ["Ga", 0.8333, 0.6667, 0.1081], ["Ga", 0.8333, 0.1667, 0.1081], ["N", 0.1667, 0.6667, 0.1214], ["N", 0.3333, 1.0, 0.1214], ["N", 0.1667, 0.1667, 0.1214], ["N", 0.3333, 0.5, 0.1214], ["N", 0.5, 0.8333, 0.1214], ["N", 0.5, 0.3333, 0.1214], ["N", 0.6667, 0.6667, 0.1214], ["N", 0.8333, 1.0, 0.1214], ["N", 0.6667, 0.1667, 0.1214], ["N", 0.8333, 0.5, 0.1214], ["N", 0.0, 0.8333, 0.1214], ["N", 1.0, 0.3333, 0.1214], ["Ga", 0.1667, 0.6667, 0.1622], ["Ga", 0.3333, 1.0, 0.1622], ["Ga", 0.1667, 0.1667, 0.1622], ["Ga", 0.3333, 0.5, 0.1622], ["Ga", 0.5, 0.8333, 0.1622], ["Ga", 0.5, 0.3333, 0.1622], ["Ga", 0.6667, 0.6667, 0.1622], ["Ga", 0.8333, 1.0, 0.1622], ["Ga", 0.6667, 0.1667, 0.1622], ["Ga", 0.8333, 0.5, 0.1622], ["Ga", 0.0, 0.8333, 0.1622], ["Ga", 1.0, 0.3333, 0.1622], ["N", 0.0, 0.5, 0.1755], ["N", 0.1667, 0.8333, 0.1755], ["N", 0.0, 0.0, 0.1755], ["N", 0.1667, 0.3333, 0.1755], ["N", 0.3333, 0.6667, 0.1755], ["N", 0.3333, 0.1667, 0.1755], ["N", 0.5, 0.5, 0.1755], ["N", 0.6667, 0.8333, 0.1755], ["N", 0.5, 0.0, 0.1755], ["N", 0.6667, 0.3333, 0.1755], ["N", 0.8333, 0.6667, 0.1755], ["N", 0.8333, 0.1667, 0.1755], ["Ga", 0.0, 0.5, 0.2162], ["Ga", 0.1667, 0.8333, 0.2162], ["Ga", 0.0, 0.0, 0.2162], ["Ga", 0.1667, 0.3333, 0.2162], ["Ga", 0.3333, 0.6667, 0.2162], ["Ga", 0.3333, 0.1667, 0.2162], ["Ga", 0.5, 0.5, 0.2162], ["Ga", 0.6667, 0.8333, 0.2162], ["Ga", 0.5, 0.0, 0.2162], ["Ga", 0.6667, 0.3333, 0.2162], ["Ga", 0.8333, 0.6667, 0.2162], ["Ga", 0.8333, 0.1667, 0.2162], ["N", 0.1667, 0.6667, 0.2296], ["N", 0.3333, 1.0, 0.2296], ["N", 0.1667, 0.1667, 0.2296], ["N", 0.3333, 0.5, 0.2296], ["N", 0.5, 0.8333, 0.2296], ["N", 0.5, 0.3333, 0.2296], ["N", 0.6667, 0.6667, 0.2296], ["N", 0.8333, 1.0, 0.2296], ["N", 0.6667, 0.1667, 0.2296], ["N", 0.8333, 0.5, 0.2296], ["N", 0.0, 0.8333, 0.2296], ["N", 1.0, 0.3333, 0.2296], ["H", 0.3333, 1.0, 0.2508], ["H", 0.1667, 0.1667, 0.2508], ["H", 0.3333, 0.5, 0.2508], ["H", 0.5, 0.8333, 0.2508], ["H", 0.6667, 0.6667, 0.2508], ["H", 0.6667, 0.1667, 0.2508], ["H", 0.8333, 0.5, 0.2508], ["H", 0.0, 0.8333, 0.2508], ["H", 1.0, 0.3333, 0.2508], ["O", 0.0266, 0.0093, 0.6259], ["La", 0.7827, 0.4505, 0.8358], ["La", 0.4885, 0.33, 0.9346], ["O", 0.6703, 0.3113, 0.959], ["La", 0.9006, 0.1354, 0.8251], ["O", 0.9521, 0.822, 0.6941], ["O", 0.7459, 0.2545, 0.8682], ["O", 0.7857, 0.9728, 0.9188], ["O", 0.4245, 0.8356, 0.668], ["La", 0.8607, 0.8002, 0.808], ["O", 0.8545, 0.7895, 0.8821], ["O", 0.4088, 0.0472, 0.7246], ["O", 0.7899, 0.1248, 0.625], ["O", 0.2487, 0.0061, 0.7891], ["La", 0.1366, 0.7465, 0.7832], ["La", 0.0255, 0.5831, 0.9391], ["O", 0.2295, 0.9193, 0.8779], ["La", 0.8354, 0.3211, 0.6533], ["O", 0.6683, 0.5137, 0.7342], ["O", 0.4628, 0.2527, 0.857], ["O", 0.2203, 0.8371, 0.6226], ["La", 0.9093, 0.6085, 0.7132], ["O", 0.9772, 0.1901, 0.8729], ["La", 0.8705, 0.3555, 0.7731], ["Zr", 0.7422, 0.9155, 0.7527], ["O", 0.1299, 0.7834, 0.7352], ["O", 0.5019, 0.1519, 0.9102], ["O", 0.0423, 0.8023, 0.8343], ["O", 0.3052, 0.5751, 0.7087], ["La", 0.3087, 0.7458, 0.8666], ["O", 0.6391, 0.7452, 0.7762], ["La", 0.1905, 0.4753, 0.8094], ["O", 0.3919, 0.8458, 0.767], ["O", 0.6572, 0.3088, 0.7964], ["O", 0.7528, 0.4667, 0.6765], ["Zr", 0.0038, 0.3821, 0.8746], ["La", 0.0947, 0.38, 0.7193], ["O", 0.0678, 0.3475, 0.6728], ["O", 0.9688, 0.5638, 0.8764], ["O", 0.2603, 0.7048, 0.818], ["O", 0.2465, 0.6938, 0.915], ["La", 0.5222, 0.5847, 0.7104], ["La", 0.0259, 0.1702, 0.9263], ["O", 0.6301, 0.8496, 0.7176], ["La", 0.8315, 0.7877, 0.9338], ["O", 0.2708, 0.3236, 0.9203], ["La", 0.574, 0.2839, 0.7085], ["La", 0.2459, 0.0477, 0.8364], ["O", 0.8803, 0.1878, 0.9626], ["O", 0.9594, 0.3832, 0.8293], ["O", 0.6679, 0.3271, 0.6221], ["Zr", 0.0165, 0.7654, 0.8767], ["La", 0.3557, 0.8122, 0.7179], ["O", 0.0863, 0.6482, 0.6793], ["La", 0.6713, 0.8416, 0.8774], ["La", 0.297, 0.9369, 0.9305], ["O", 0.9889, 0.9812, 0.9593], ["La", 0.1863, 0.2123, 0.6524], ["O", 0.1977, 0.5019, 0.9727], ["La", 0.6529, 0.8882, 0.66], ["La", 0.4155, 0.0394, 0.648], ["O", 0.333, 0.1409, 0.9599], ["La", 0.3443, 0.5502, 0.9289], ["La", 0.4745, 0.0908, 0.773], ["O", 0.8504, 0.6342, 0.9626], ["O", 0.3481, 0.3912, 0.8071], ["O", 0.1796, 0.7784, 0.9658], ["O", 0.0337, 0.7824, 0.9192], ["O", 0.104, 0.528, 0.7684], ["O", 0.229, 0.391, 0.6222], ["O", 0.6137, 0.6705, 0.6704], ["O", 0.86, 0.3637, 0.7263], ["La", 0.2148, 0.5915, 0.6528], ["O", 0.2072, 0.4862, 0.8639], ["O", 0.1339, 0.1952, 0.7265], ["La", 0.4489, 0.4742, 0.8555], ["O", 0.8152, 0.6643, 0.6222], ["O", 0.0547, 0.0597, 0.819], ["O", 0.0263, 0.261, 0.7844], ["O", 0.0153, 0.5092, 0.6238], ["Zr", 0.542, 0.1242, 0.8691], ["La", 0.1487, 0.9885, 0.7165], ["O", 0.5368, 0.6078, 0.8985], ["O", 0.6151, 0.1548, 0.6745], ["O", 0.7409, 0.9053, 0.8301], ["O", 0.5002, 0.9732, 0.9596], ["O", 0.5764, 0.7774, 0.6191], ["O", 0.0085, 0.3776, 0.9164], ["O", 0.3582, 0.1989, 0.6236], ["O", 0.4497, 0.3662, 0.6831], ["O", 0.6603, 0.5682, 0.8299], ["O", 0.5255, 0.9414, 0.8869], ["La", 0.5797, 0.4678, 0.7806], ["O", 0.9283, 0.9359, 0.763], ["La", 0.6859, 0.1215, 0.9331], ["La", 0.5137, 0.8347, 0.8066], ["La", 0.0166, 0.7978, 0.6492], ["O", 0.4244, 0.2665, 0.759], ["O", 0.4979, 0.5231, 0.9616], ["O", 0.2253, 0.0211, 0.6714], ["O", 0.4746, 0.6974, 0.8467], ["La", 0.1751, 0.1744, 0.7744], ["La", 0.6069, 0.4844, 0.6447], ["O", 0.7059, 0.0464, 0.7758], ["O", 0.46, 0.0047, 0.833], ["O", 0.8777, 0.5896, 0.7911]]}, "structure_after_r2scan": {"lattice_angstrom": [[9.567, 5.524, 0.0], [-9.567, 5.524, 0.0], [0.0, 0.0, 48.044]], "sites_fractional": [["Ga", 0.0016, 0.5015, 0.5866], ["Ga", 0.1732, 0.833, 0.586], ["Ga", 0.0018, 0.0033, 0.5875], ["Ga", 0.1705, 0.3445, 0.5858], ["Ga", 0.3596, 0.6805, 0.5845], ["Ga", 0.3331, 0.1781, 0.5859], ["Ga", 0.4999, 0.503, 0.5748], ["Ga", 0.6512, 0.8263, 0.5846], ["Ga", 0.504, 0.01, 0.5755], ["Ga", 0.6724, 0.3391, 0.5842], ["Ga", 0.8333, 0.6692, 0.5845], ["Ga", 0.8247, 0.1562, 0.5884], ["N", 0.1786, 0.6675, 0.5728], ["N", 0.3341, 0.0087, 0.5716], ["N", 0.166, 0.1733, 0.5717], ["N", 0.3355, 0.5068, 0.5689], ["N", 0.5038, 0.8468, 0.5666], ["N", 0.5026, 0.3364, 0.5699], ["N", 0.6674, 0.6708, 0.5693], ["N", 0.828, 0.9922, 0.573], ["N", 0.6727, 0.1742, 0.5698], ["N", 0.8383, 0.5057, 0.5706], ["N", 0.006, 0.8365, 0.5723], ["N", 0.9946, 0.3288, 0.573], ["Ga", 0.168, 0.6662, 0.5315], ["Ga", 0.3307, 0.0006, 0.5299], ["Ga", 0.1656, 0.1674, 0.5312], ["Ga", 0.3306, 0.5003, 0.5287], ["Ga", 0.5001, 0.8331, 0.5276], ["Ga", 0.5002, 0.3312, 0.5292], ["Ga", 0.6696, 0.6696, 0.5289], ["Ga", 0.8332, 0.9995, 0.5317], ["Ga", 0.6706, 0.1697, 0.5293], ["Ga", 0.835, 0.5014, 0.5306], ["Ga", 0.001, 0.8345, 0.5314], ["Ga", 0.9984, 0.3323, 0.5318], ["N", 0.0, 0.5, 0.5166], ["N", 0.1667, 0.8333, 0.5166], ["N", 0.0, 0.0, 0.5166], ["N", 0.1667, 0.3333, 0.5166], ["N", 0.3333, 0.6667, 0.5166], ["N", 0.3333, 0.1667, 0.5166], ["N", 0.5, 0.5, 0.5166], ["N", 0.6667, 0.8333, 0.5166], ["N", 0.5, 0.0, 0.5166], ["N", 0.6667, 0.3333, 0.5166], ["N", 0.8333, 0.6667, 0.5166], ["N", 0.8333, 0.1667, 0.5166], ["Ga", 0.0, 0.5, 0.4759], ["Ga", 0.1667, 0.8333, 0.4759], ["Ga", 0.0, 0.0, 0.4759], ["Ga", 0.1667, 0.3333, 0.4759], ["Ga", 0.3333, 0.6667, 0.4759], ["Ga", 0.3333, 0.1667, 0.4759], ["Ga", 0.5, 0.5, 0.4759], ["Ga", 0.6667, 0.8333, 0.4759], ["Ga", 0.5, 0.0, 0.4759], ["Ga", 0.6667, 0.3333, 0.4759], ["Ga", 0.8333, 0.6667, 0.4759], ["Ga", 0.8333, 0.1667, 0.4759], ["N", 0.1667, 0.6667, 0.4626], ["N", 0.3333, 1.0, 0.4626], ["N", 0.1667, 0.1667, 0.4626], ["N", 0.3333, 0.5, 0.4626], ["N", 0.5, 0.8333, 0.4626], ["N", 0.5, 0.3333, 0.4626], ["N", 0.6667, 0.6667, 0.4626], ["N", 0.8333, 1.0, 0.4626], ["N", 0.6667, 0.1667, 0.4626], ["N", 0.8333, 0.5, 0.4626], ["N", 0.0, 0.8333, 0.4626], ["N", 1.0, 0.3333, 0.4626], ["Ga", 0.1667, 0.6667, 0.4218], ["Ga", 0.3333, 1.0, 0.4218], ["Ga", 0.1667, 0.1667, 0.4218], ["Ga", 0.3333, 0.5, 0.4218], ["Ga", 0.5, 0.8333, 0.4218], ["Ga", 0.5, 0.3333, 0.4218], ["Ga", 0.6667, 0.6667, 0.4218], ["Ga", 0.8333, 1.0, 0.4218], ["Ga", 0.6667, 0.1667, 0.4218], ["Ga", 0.8333, 0.5, 0.4218], ["Ga", 0.0, 0.8333, 0.4218], ["Ga", 1.0, 0.3333, 0.4218], ["N", 0.0, 0.5, 0.4085], ["N", 0.1667, 0.8333, 0.4085], ["N", 0.0, 0.0, 0.4085], ["N", 0.1667, 0.3333, 0.4085], ["N", 0.3333, 0.6667, 0.4085], ["N", 0.3333, 0.1667, 0.4085], ["N", 0.5, 0.5, 0.4085], ["N", 0.6667, 0.8333, 0.4085], ["N", 0.5, 0.0, 0.4085], ["N", 0.6667, 0.3333, 0.4085], ["N", 0.8333, 0.6667, 0.4085], ["N", 0.8333, 0.1667, 0.4085], ["Ga", 0.0, 0.5, 0.3678], ["Ga", 0.1667, 0.8333, 0.3678], ["Ga", 0.0, 0.0, 0.3678], ["Ga", 0.1667, 0.3333, 0.3678], ["Ga", 0.3333, 0.6667, 0.3678], ["Ga", 0.3333, 0.1667, 0.3678], ["Ga", 0.5, 0.5, 0.3678], ["Ga", 0.6667, 0.8333, 0.3678], ["Ga", 0.5, 0.0, 0.3678], ["Ga", 0.6667, 0.3333, 0.3678], ["Ga", 0.8333, 0.6667, 0.3678], ["Ga", 0.8333, 0.1667, 0.3678], ["N", 0.1667, 0.6667, 0.3544], ["N", 0.3333, 1.0, 0.3544], ["N", 0.1667, 0.1667, 0.3544], ["N", 0.3333, 0.5, 0.3544], ["N", 0.5, 0.8333, 0.3544], ["N", 0.5, 0.3333, 0.3544], ["N", 0.6667, 0.6667, 0.3544], ["N", 0.8333, 1.0, 0.3544], ["N", 0.6667, 0.1667, 0.3544], ["N", 0.8333, 0.5, 0.3544], ["N", 0.0, 0.8333, 0.3544], ["N", 1.0, 0.3333, 0.3544], ["H", 0.3333, 1.0, 0.3332], ["H", 0.1667, 0.1667, 0.3332], ["H", 0.3333, 0.5, 0.3332], ["H", 0.5, 0.8333, 0.3332], ["H", 0.6667, 0.6667, 0.3332], ["H", 0.6667, 0.1667, 0.3332], ["H", 0.8333, 0.5, 0.3332], ["H", 0.0, 0.8333, 0.3332], ["H", 1.0, 0.3333, 0.3332], ["Ga", 0.0124, 0.4962, 0.0045], ["Ga", 0.1635, 0.8281, 0.001], ["Ga", 0.9976, 0.9981, 0.9968], ["Ga", 0.1666, 0.3461, 0.0014], ["Ga", 0.3132, 0.6468, 0.0015], ["Ga", 0.3298, 0.1621, 0.9978], ["Ga", 0.4983, 0.5006, 0.9985], ["Ga", 0.6622, 0.8288, 0.0072], ["Ga", 0.4924, 0.9935, 0.9975], ["Ga", 0.6661, 0.3276, 0.996], ["Ga", 0.8369, 0.6602, 0.999], ["Ga", 0.8316, 0.1649, 0.9988], ["N", 0.1655, 0.667, 0.017], ["N", 0.3306, 0.9974, 0.0131], ["N", 0.1634, 0.1701, 0.0108], ["N", 0.3373, 0.4977, 0.0156], ["N", 0.4892, 0.822, 0.0118], ["N", 0.5006, 0.3326, 0.0113], ["N", 0.6689, 0.6635, 0.0129], ["N", 0.8305, 0.9973, 0.013], ["N", 0.6615, 0.1595, 0.012], ["N", 0.837, 0.4922, 0.0121], ["N", 0.9976, 0.8332, 0.0128], ["N", 0.9947, 0.3241, 0.0156], ["Ga", 0.1668, 0.6676, 0.0561], ["Ga", 0.3333, 0.0003, 0.0534], ["Ga", 0.1666, 0.1671, 0.0526], ["Ga", 0.3343, 0.4995, 0.0551], ["Ga", 0.4964, 0.8326, 0.054], ["Ga", 0.5001, 0.3327, 0.0524], ["Ga", 0.6668, 0.664, 0.0543], ["Ga", 0.8356, 0.0021, 0.0541], ["Ga", 0.6659, 0.1663, 0.0527], ["Ga", 0.8327, 0.4979, 0.0534], ["Ga", 0.9997, 0.8337, 0.0533], ["Ga", 0.9992, 0.3315, 0.0554], ["N", 0.0, 0.5, 0.0674], ["N", 0.1667, 0.8333, 0.0674], ["N", 0.0, 0.0, 0.0674], ["N", 0.1667, 0.3333, 0.0674], ["N", 0.3333, 0.6667, 0.0674], ["N", 0.3333, 0.1667, 0.0674], ["N", 0.5, 0.5, 0.0674], ["N", 0.6667, 0.8333, 0.0674], ["N", 0.5, 0.0, 0.0674], ["N", 0.6667, 0.3333, 0.0674], ["N", 0.8333, 0.6667, 0.0674], ["N", 0.8333, 0.1667, 0.0674], ["Ga", 0.0, 0.5, 0.1081], ["Ga", 0.1667, 0.8333, 0.1081], ["Ga", 0.0, 0.0, 0.1081], ["Ga", 0.1667, 0.3333, 0.1081], ["Ga", 0.3333, 0.6667, 0.1081], ["Ga", 0.3333, 0.1667, 0.1081], ["Ga", 0.5, 0.5, 0.1081], ["Ga", 0.6667, 0.8333, 0.1081], ["Ga", 0.5, 0.0, 0.1081], ["Ga", 0.6667, 0.3333, 0.1081], ["Ga", 0.8333, 0.6667, 0.1081], ["Ga", 0.8333, 0.1667, 0.1081], ["N", 0.1667, 0.6667, 0.1214], ["N", 0.3333, 1.0, 0.1214], ["N", 0.1667, 0.1667, 0.1214], ["N", 0.3333, 0.5, 0.1214], ["N", 0.5, 0.8333, 0.1214], ["N", 0.5, 0.3333, 0.1214], ["N", 0.6667, 0.6667, 0.1214], ["N", 0.8333, 1.0, 0.1214], ["N", 0.6667, 0.1667, 0.1214], ["N", 0.8333, 0.5, 0.1214], ["N", 0.0, 0.8333, 0.1214], ["N", 1.0, 0.3333, 0.1214], ["Ga", 0.1667, 0.6667, 0.1622], ["Ga", 0.3333, 1.0, 0.1622], ["Ga", 0.1667, 0.1667, 0.1622], ["Ga", 0.3333, 0.5, 0.1622], ["Ga", 0.5, 0.8333, 0.1622], ["Ga", 0.5, 0.3333, 0.1622], ["Ga", 0.6667, 0.6667, 0.1622], ["Ga", 0.8333, 1.0, 0.1622], ["Ga", 0.6667, 0.1667, 0.1622], ["Ga", 0.8333, 0.5, 0.1622], ["Ga", 0.0, 0.8333, 0.1622], ["Ga", 1.0, 0.3333, 0.1622], ["N", 0.0, 0.5, 0.1755], ["N", 0.1667, 0.8333, 0.1755], ["N", 0.0, 0.0, 0.1755], ["N", 0.1667, 0.3333, 0.1755], ["N", 0.3333, 0.6667, 0.1755], ["N", 0.3333, 0.1667, 0.1755], ["N", 0.5, 0.5, 0.1755], ["N", 0.6667, 0.8333, 0.1755], ["N", 0.5, 0.0, 0.1755], ["N", 0.6667, 0.3333, 0.1755], ["N", 0.8333, 0.6667, 0.1755], ["N", 0.8333, 0.1667, 0.1755], ["Ga", 0.0, 0.5, 0.2162], ["Ga", 0.1667, 0.8333, 0.2162], ["Ga", 0.0, 0.0, 0.2162], ["Ga", 0.1667, 0.3333, 0.2162], ["Ga", 0.3333, 0.6667, 0.2162], ["Ga", 0.3333, 0.1667, 0.2162], ["Ga", 0.5, 0.5, 0.2162], ["Ga", 0.6667, 0.8333, 0.2162], ["Ga", 0.5, 0.0, 0.2162], ["Ga", 0.6667, 0.3333, 0.2162], ["Ga", 0.8333, 0.6667, 0.2162], ["Ga", 0.8333, 0.1667, 0.2162], ["N", 0.1667, 0.6667, 0.2296], ["N", 0.3333, 1.0, 0.2296], ["N", 0.1667, 0.1667, 0.2296], ["N", 0.3333, 0.5, 0.2296], ["N", 0.5, 0.8333, 0.2296], ["N", 0.5, 0.3333, 0.2296], ["N", 0.6667, 0.6667, 0.2296], ["N", 0.8333, 1.0, 0.2296], ["N", 0.6667, 0.1667, 0.2296], ["N", 0.8333, 0.5, 0.2296], ["N", 0.0, 0.8333, 0.2296], ["N", 1.0, 0.3333, 0.2296], ["H", 0.3333, 1.0, 0.2508], ["H", 0.1667, 0.1667, 0.2508], ["H", 0.3333, 0.5, 0.2508], ["H", 0.5, 0.8333, 0.2508], ["H", 0.6667, 0.6667, 0.2508], ["H", 0.6667, 0.1667, 0.2508], ["H", 0.8333, 0.5, 0.2508], ["H", 0.0, 0.8333, 0.2508], ["H", 1.0, 0.3333, 0.2508], ["O", 0.0186, 0.0167, 0.6253], ["La", 0.7569, 0.4567, 0.834], ["La", 0.4669, 0.3299, 0.934], ["O", 0.6548, 0.3127, 0.9582], ["La", 0.8721, 0.1379, 0.8247], ["O", 0.9237, 0.8215, 0.6933], ["O", 0.7188, 0.2613, 0.8672], ["O", 0.7581, 0.969, 0.9188], ["O", 0.397, 0.8354, 0.667], ["La", 0.8317, 0.8045, 0.8063], ["O", 0.8266, 0.7894, 0.8833], ["O", 0.3767, 0.046, 0.7224], ["O", 0.7614, 0.1083, 0.6244], ["O", 0.2182, 0.0075, 0.788], ["La", 0.1045, 0.7479, 0.783], ["La", 0.9988, 0.5858, 0.9368], ["O", 0.2017, 0.9205, 0.8772], ["La", 0.8131, 0.3181, 0.6537], ["O", 0.6383, 0.5132, 0.7322], ["O", 0.4307, 0.2516, 0.8568], ["O", 0.2029, 0.8377, 0.6235], ["La", 0.8818, 0.6095, 0.7134], ["O", 0.9432, 0.1911, 0.8732], ["La", 0.8395, 0.352, 0.7713], ["Zr", 0.715, 0.9203, 0.7507], ["O", 0.0955, 0.7877, 0.7353], ["O", 0.4783, 0.1529, 0.9098], ["O", 0.0073, 0.7974, 0.834], ["O", 0.2833, 0.5764, 0.7068], ["La", 0.2837, 0.7479, 0.8654], ["O", 0.6088, 0.7484, 0.7735], ["La", 0.1618, 0.4802, 0.808], ["O", 0.3606, 0.8457, 0.7655], ["O", 0.6301, 0.3121, 0.7951], ["O", 0.7289, 0.4664, 0.6753], ["Zr", 0.976, 0.3854, 0.8738], ["La", 0.0697, 0.3849, 0.7186], ["O", 0.0457, 0.3465, 0.672], ["O", 0.9436, 0.5665, 0.8781], ["O", 0.232, 0.7097, 0.8173], ["O", 0.2255, 0.696, 0.9145], ["La", 0.5029, 0.5935, 0.708], ["La", 0.0005, 0.1716, 0.9246], ["O", 0.6173, 0.8591, 0.7137], ["La", 0.811, 0.7935, 0.9341], ["O", 0.2452, 0.3172, 0.9209], ["La", 0.5473, 0.2836, 0.7078], ["La", 0.2176, 0.047, 0.8357], ["O", 0.8606, 0.1909, 0.9618], ["O", 0.9344, 0.3892, 0.829], ["O", 0.6572, 0.3294, 0.6213], ["Zr", 0.9892, 0.7675, 0.8764], ["La", 0.309, 0.8058, 0.7173], ["O", 0.0699, 0.6508, 0.6814], ["La", 0.6426, 0.8383, 0.8763], ["La", 0.2766, 0.9343, 0.9298], ["O", 0.9729, 0.9874, 0.9593], ["La", 0.1747, 0.2234, 0.653], ["O", 0.1712, 0.5029, 0.975], ["La", 0.6186, 0.8925, 0.6607], ["La", 0.3874, 0.0414, 0.6493], ["O", 0.321, 0.1398, 0.9602], ["La", 0.313, 0.5443, 0.9278], ["La", 0.4436, 0.0915, 0.7716], ["O", 0.8263, 0.632, 0.9617], ["O", 0.318, 0.3934, 0.8055], ["O", 0.1569, 0.7747, 0.9654], ["O", 0.0139, 0.7897, 0.9189], ["O", 0.0738, 0.5307, 0.766], ["O", 0.2172, 0.4007, 0.6218], ["O", 0.5852, 0.6744, 0.6666], ["O", 0.8289, 0.3619, 0.7245], ["La", 0.1948, 0.5919, 0.6529], ["O", 0.1791, 0.4856, 0.8629], ["O", 0.1091, 0.2032, 0.7264], ["La", 0.4179, 0.4724, 0.8538], ["O", 0.7988, 0.6715, 0.6213], ["O", 0.026, 0.0616, 0.8188], ["O", 0.9971, 0.2647, 0.7841], ["O", 0.9939, 0.5052, 0.6241], ["Zr", 0.5156, 0.1279, 0.868], ["La", 0.1152, 0.9924, 0.7169], ["O", 0.501, 0.6036, 0.8977], ["O", 0.5953, 0.1492, 0.6736], ["O", 0.7125, 0.9071, 0.8289], ["O", 0.485, 0.9702, 0.9598], ["O", 0.5066, 0.738, 0.6128], ["O", 0.9962, 0.3851, 0.916], ["O", 0.3496, 0.2096, 0.6232], ["O", 0.4246, 0.3653, 0.6807], ["O", 0.63, 0.5696, 0.8289], ["O", 0.502, 0.9456, 0.8861], ["La", 0.5525, 0.4712, 0.779], ["O", 0.8994, 0.9418, 0.7615], ["La", 0.6624, 0.1192, 0.9318], ["La", 0.4872, 0.838, 0.805], ["La", 0.9971, 0.805, 0.6493], ["O", 0.3973, 0.268, 0.7575], ["O", 0.4767, 0.523, 0.9615], ["O", 0.1963, 0.0254, 0.6715], ["O", 0.4474, 0.699, 0.8453], ["La", 0.1505, 0.1811, 0.7744], ["La", 0.5874, 0.4828, 0.6432], ["O", 0.6777, 0.0501, 0.774], ["O", 0.4336, 0.0078, 0.8322], ["O", 0.8457, 0.5938, 0.7892]]}, "definitions": "The barrier for holes is the channel's valence edge less the insulator's, and that for electrons is the insulator's conduction edge less the channel's. By our own rule, the glass's valence edge passes over one filled level for every 20 anions, which in oxides usually puts it 0.2 to 0.7 eV under the highest, and with nitrogen can put it further. Its conduction edge passes over up to as many empty levels that are spread over fewer than ten atoms.", "run_times": ["r²SCAN and HSE06 on the channel's crystal (4 atoms): 11 s on 16 vCPUs (Intel Xeon).", "melt, quench and vibrations of the glass with PET-MAD, 6 runs (92 atoms): 1,346 to 2,226 s each on 4 vCPUs (AMD EPYC).", "r²SCAN relaxation of the glass in the DFT code, 6 runs (92 atoms): 296 to 988 s each on 16 vCPUs (AMD EPYC, Intel Xeon).", "levels of the glass in the DFT code, once with HSE06 and twice with dielectric-dependent PBE0, 6 runs (92 atoms): 270 to 587 s each on 16 vCPUs (AMD EPYC, Intel Xeon).", "melt and quench of the insulator on the channel with PET-MAD, 10 runs (274 atoms): 1,052 to 1,967 s each on 16 vCPUs (AMD EPYC).", "r²SCAN relaxation of the stack in the DFT code, 10 runs (364 atoms): 692 to 1,546 s each on 16 vCPUs (AMD EPYC, Intel Xeon)."]}